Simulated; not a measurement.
{"formula": "NiRhF6", "space_group": "R-3", "property": "dielectric response", "method": {"name": "r²SCAN+U (U = 2.4 eV on Ni) finite displacements for the vibrations and the Born charges, by forces and Berry phases, and HSE06 perturbation theory for the electronic permittivity, at 0 K, in its magnetic order", "program": "dft", "known_error": "In our tests of this method on magnetic insulators in which HSE06 gave a value, most of them with a U, the electronic permittivity was typically 5% from the measured one (12 crystals, whose mean errors reached 10%), and the static one typically 7% (15, many measured at room temperature, whose mean errors reached 21%), but no tested crystal had a moment on a 4d or 5d metal."}, "notes": ["Perturbation theory here doesn't take r²SCAN with spin, so the electronic permittivity is HSE06's, on the same structure.", "The indices and the reflectance, at normal incidence, hold well below the gap and above the vibrations, and the polarisability is by Clausius and Mossotti's relation. A single permittivity is a mean over directions, and the single index and the reflectance follow from the mean electronic permittivity. The principal indices are listed lowest first, and the birefringence is their spread.", "Tensors have x along a and y in the plane of a and b, and a Born tensor is that of the atom at its site's listed position, with a row for each direction of the field.", "The listed frequencies are harmonic, at Γ and transverse, with each degenerate set given once. Stability away from Γ wasn't calculated.", "The remaining notes are on the crystal's structure and ground state.", "r²SCAN+U can choose the wrong magnetic order, or give one to a crystal that really has none."], "caution": "Some of these results are doubtful; see the notes after them.", "structure": {"cell": {"a": 4.933, "c": 13.535}, "sites": [["Ni", "3a", 0, 0, 0], ["Rh", "3b", 0, 0, 0.5], ["F", "18f", 0.01, 0.3584, 0.2495]], "relaxed_in": "r²SCAN+U (U = 2.4 eV on Ni)", "starting_structure": "a calculated one from the Materials Project"}, "values": {"static_permittivity": 5.21, "electronic_permittivity": 3.16, "ionic_permittivity": 2.05, "refractive_index": 1.78, "principal_refractive_indices": [1.765, 1.765, 1.806], "birefringence": 0.041, "reflectance_below_the_gap": 0.079, "electronic_polarisability_Å3_per_formula_unit": 9.51, "static_permittivity_tensor": [[5.06, 0, 0], [0, 5.06, 0], [0, 0, 5.51]], "electronic_permittivity_tensor": [[3.12, 0, 0], [0, 3.12, 0], [0, 0, 3.26]], "born_charges_e": [{"site": "Ni", "mean": 2.42, "tensor": [[2.35, -0.4, 0], [0.4, 2.35, 0], [0, 0, 2.55]]}, {"site": "Rh", "mean": 3.82, "tensor": [[3.8, 0.51, 0], [-0.51, 3.8, 0], [0, 0, 3.87]]}, {"site": "F", "mean": -1.04, "tensor": [[-1.04, -0.57, 0.59], [-0.53, -1.01, 0.51], [0.62, 0.58, -1.07]]}], "infrared_active_frequencies_cm-1": [201, 221, 241, 269, 368, 383, 570, 570], "permittivity_that_each_adds": [0.32, 0.29, 0.15, 0.03, 0.05, 0.15, 0.38, 0.68], "other_optical_frequencies_cm-1": [149, 246, 264, 294, 452, 601], "highest_polar_longitudinal_frequency_cm-1": 667}, "ground_state": {"method": "r²SCAN+U", "program": "dft", "energy_above_hull_meV_per_atom": 0, "magnetic_order": "ferromagnetic"}, "notes_on_the_results": {"notes": ["Of the 2.05 that the ions add to the mean permittivity, 0.68 comes from the vibration at 570 cm⁻¹ (kinetic energy 75% F and 24% Rh), 0.38 from that at 570 cm⁻¹ (74% F and 26% Rh) and 0.32 from that at 201 cm⁻¹ (88% F and 11% Ni). The polar vibrations' mean frequency, weighted by what each adds and taken over inverse squares, is 308 cm⁻¹.", "The lowest optical vibration's kinetic energy is 100% F, and the highest one's 100% F.", "Where the gap without exact exchange is narrow or closed, as it is here, HSE06's electronic permittivity can be far off.", "The structure's symmetry forbids piezoelectricity.", "For comparison, the crystal was relaxed again and calculated wholly in PBEsol, with a U of 6.2 eV on Ni and 3.5 eV on Rh. Its volume there is 1.3% larger. That gives a mean electronic permittivity of 3.47 and a static one of 5.71, with the lowest vibration at 139 cm⁻¹. That relaxation, and any run in PBEsol with phonons or Berry phases, count in this record's times, but not in its values.", "The remaining notes are on the crystal's structure and ground state.", "The crystal has moments on Rh, which has no U, and in our tests on such compounds the gap in r²SCAN+U was typically a third of HSE06's.", "The ground state leaves out spin–orbit coupling, which is strong on Rh, and can change or remove the moments, and with them the order and any gap."]}, "run_times": {"this_property": ["r²SCAN+U finite-difference Γ-point phonons with their ground state (8 atoms, 432 k-points, spin-polarised): 5.2 min on 16 vCPUs (AMD EPYC).", "r²SCAN+U single point with Berry-phase polarisation (8 atoms, 8×8×8 k-mesh, spin-polarised): 60 s on 4 vCPUs (AMD EPYC).", "r²SCAN+U single point with Berry-phase polarisation, 8 runs (8 atoms, 8×8×8 k-mesh, spin-polarised): 62 to 74 s each on 16 vCPUs (AMD EPYC), summing to 9.1 min.", "HSE06 single point (8 atoms, 98 k-points, spin-polarised): 52 s on 16 vCPUs (AMD EPYC).", "HSE06 DFPT permittivity and Born charges with their ground state (8 atoms, 98 k-points, 128-point k-mesh for the field's response in a reduced basis, 3×3×3 k-mesh for the exact exchange in that response, spin-polarised): 24 min on 32 vCPUs (AMD EPYC).", "PBEsol+U single point, 5 runs (8 atoms, spin-polarised): from 6 s (4×4×4 k-mesh, light settings) to 14 s (432 k-points) on 4 vCPUs (AMD EPYC), summing to 40 s.", "PBEsol+U search for the lowest filling of the orbitals, 2 runs (8 atoms, 3×3×3 k-mesh, spin-polarised, light settings): 3 to 17 s each on 4 vCPUs (AMD EPYC).", "PBEsol+U relaxation (8 atoms, 100 k-points, spin-polarised, 6 steps): 10 s on 4 vCPUs (AMD EPYC).", "PBEsol+U single point with band energies, 2 runs (8 atoms, 432 k-points, spin-polarised): 11 s (bands at 33 k-points) and 17 s (bands at 113 k-points) on 4 vCPUs (AMD EPYC).", "PBEsol+U DFPT Γ-point phonons, permittivity and Born charges with their ground state (8 atoms, 245 k-points, spin-polarised): 2.5 min on 16 vCPUs (AMD EPYC).", "Together these used 18 vCPU-hours."]}}